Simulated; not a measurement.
{"formula": "Mn2B3", "space_group": "Cmcm", "property": "surface energy and work function", "of": {"face": "(0 1 0)", "termination": "Mn, with B at 0.63 Å beneath it as cut"}, "method": {"name": "r²SCAN on a slab", "program": "dft", "known_error": "In our r²SCAN tests on four faces of Fe and Ni, work functions were 0.25 to 1.0 eV too low, and Fe's mean surface energy matched measurement; other magnets' are untested."}, "notes": ["The slab was started in the crystal's magnetic order, and no other was tried at the face.", "The surface stress is rough: in our test on one face of a metal, it went from 0.8 to 1.9 N/m with the mesh and the thickness.", "The moments are sizes, for each element's outermost atoms, however deep those lie. Each is within a sphere whose radius is about 0.4 of its atom's shortest bond, so a change in that bond at the face changes the value by that alone.", "The cut breaks 44.7 Mn–Mn (2.67 to 2.69 Å) and 22.4 Mn–B (2.28 Å) bonds per nm², for the two new faces together.", "The slab is bare and stoichiometric. A learned potential (PET-OMat) chose its cut and starting positions, from which r²SCAN relaxed it. A reconstruction may have been missed, and no other thickness was tried.", "The remaining notes are on the crystal's structure and ground state.", "r²SCAN can give a metal moments that are too large, or that the real one lacks, and can choose the wrong order."], "caution": "The crystal's structure or ground state is in some doubt; see the notes after the results.", "structure": {"cell": {"a": 2.989, "b": 18.257, "c": 2.992}, "sites": [["Mn", "4c", 0, 0.0708, 0.25], ["Mn", "4c", 0, 0.7951, 0.25], ["B", "4c", 0, 0.3808, 0.25], ["B", "4c", 0, 0.4759, 0.25], ["B", "4c", 0, 0.6704, 0.25]], "relaxed_in": "r²SCAN", "starting_structure": "a calculated one from the Open Quantum Materials Database", "slab": {"atoms": 40, "thickness_A": 18.3, "surface_cell": {"a": 2.99, "b": 5.98, "gamma": 90.0}}}, "values": {"surface_energy_J_per_m2": 1.85, "work_function_eV": 3.83, "tensile_surface_stress_averaged_over_directions_N_per_m": 1.6, "outer_atoms_move_out_from_slab_middle_A": {"Mn": 0.01}, "moment_within_spheres_of_topmost_atoms_μB": {"Mn": 3.11}, "their_moment_within_spheres_in_the_crystal_μB": {"Mn": 2.54}}, "ground_state": {"method": "r²SCAN", "program": "dft", "energy_above_hull_meV_per_atom": 36, "magnetic_order": "antiferromagnetic", "kind_of_order_is_decided_in_this_method": false}, "notes_on_the_results": {"notes": ["The remaining notes are on the crystal's structure and ground state.", "The magnetic order is undecided, since the lowest states are too close to rank with confidence.", "In its magnetic order, a distortion shifts atoms by up to 0.02 Å, which is averaged out in the structure that is given."]}, "run_times": {"this_property": ["The learned potential PET-OMat, first guess at the structure, which DFT may not use (20 atoms): 7 s on 4 vCPUs (AMD EPYC).", "The learned potential PET-OMat, screening and relaxations of candidate slabs, 4 runs: from 51 s (at most 96 atoms, 1 face) to 2.6 min (at most 179 atoms, 6 faces) on 16 vCPUs, summing to 6.9 min.", "r²SCAN relaxation in a fixed cell, 3 runs (spin-polarised, cell with vacuum): from 45 s (40 atoms, 91 k-points, 5 steps) to 2.4 min (120 atoms, 20 k-points, 6 steps) on 16 vCPUs, summing to 4.8 min.", "r²SCAN single point (120 atoms, 42 k-points, spin-polarised, cell with vacuum): 10 s on one H100 GPU.", "r²SCAN single point, 5 runs (spin-polarised): from 54 s (20 atoms, 1,386 k-points) to 3.4 min (80 atoms, 60 k-points, cell with vacuum) on 16 vCPUs, summing to 7.6 min.", "Together these used 5.2 vCPU-hours and 10 s of an H100.", "These runs were for 3 cuts of its faces together."]}}